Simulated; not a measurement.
{"molecule": "SnCl3(dmae)", "what": "The cross section and rate for the ionisation of trichloro(2-dimethylaminoethoxo)tin by electrons, with its polarisability, in the gas", "formula": "C4H10Cl3NOSn", "ligands": {"dmae": "2-dimethylaminoethoxo"}, "about": "Each species is calculated as one molecule in vacuum, in its lowest form found. Molecules are chosen to fill series, and some have never been made.", "series": ["The ions of MCl3(dmae), in the gas", "The ions of SnCl3X, in the gas"], "method": {"structure": "The lowest form found of the neutral, a singlet, from starts that the learned potential OrbMol-v2 proposed. It was relaxed in ωB97X-D3(BJ), in PySCF.", "cross_section": "The binary-encounter-Bethe (BEB) model of Kim and Rudd (Phys. Rev. A 50, 3954), a formula with no fitted constant, on the binding and kinetic energies of Hartree–Fock orbitals from PySCF 2.15.1. Those are in def2-TZVP. The level with the largest share (71%) of the orbital that ωB97X-D3(BJ)'s ion lacks is moved to ωB97M-V's vertical ionisation energy, as is any that lies above that, and the others keep Hartree–Fock's energies, which are often too deep. The rates depend strongly on those levels, so they're rougher than the peak. It's the total over all the ions that a collision gives, but leaves out excitation followed by autoionisation. Orbitals of like energies are listed together. Atoms beyond Ne have that basis uncontracted, and SBKJC core potentials, after Huo and Kim (Chem. Phys. Lett. 319, 576). Ionisation from those cores is left out.", "on_G₀W₀'s_levels": "The same sum, on ωB97X-D3(BJ)'s orbitals in that basis, with their binding energies from PySCF's G₀W₀ (density-fitted, by analytic continuation), and with no level moved. Each estimates a band of the photoelectron spectrum, without spin–orbit coupling, though beyond about 20 eV a real band often breaks up into satellites. Levels that DFT puts deeper than 40 eV only keep DFT's energies, and are marked so. A level's make-up is Löwdin's, in the free atoms' orbitals.", "dipole_and_polarisability": "ωB97M-V without its VV10 term, in PySCF, with all electrons in x2c-TZVPPall and diffuse functions. The polarisability is the electronic part alone, from the dipole in small static fields."}, "checks_against_measurements": ["On 13 measured peak cross sections of main-group molecules (etchants, CO2 and halides of Si, Ga, Ge and Sn), BEB on Hartree–Fock's levels is off by a mean of 1.54 Å² (20.6%), and it misses the limits that were set beforehand (20% in values, 50% in their differences, and 85% of those with the right sign). Its mean signed error is -9.8%, and its largest is 3.71 Å². Its differences between related molecules are 38% off, and 10 of the 11 that are clearly not zero have the right sign. On those 13, BEB on G₀W₀'s levels is off by 22.7%, and misses the limits too. On 7 more (alcohols, oxides of nitrogen and C2H2), which are too few to judge, the two are off by 12.5% and 20.6%, or 16.1% and 19.5% with a rough value for SiMe4.", "The rates, and the cross sections away from the peak, aren't checked.", "On 240 measured photoelectron bands up to 20 eV, of 50 small closed-shell molecules with no metal (matched in order), G₀W₀ is off by a mean of 0.24 eV (1.6%) and at most 1.0 eV, which passes the limit of 3% that was set beforehand. On 58 measured first bands of closed shells, many with heavy atoms, G₀W₀ is off by a mean of 0.15 eV (1.3%) and at most 0.5 eV, which passes the limit of 3% that was set beforehand. Radicals' aren't checked.", "On 16 measured polarisabilities (of hydrides, halides, three metallocenes and OsO4), ωB97M-V is off by a mean of 0.31 Å³ (3.6%), which passes the limit of 6% that was set beforehand, as do its trends. It had no case like this one, so this counts as unchecked."], "vertical_ionisation_energy_eV": {"ωB97M-V": 10.21, "PBE0-D3(BJ)": 9.86, "r²SCAN-D4": 9.5, "B2GP-PLYP-D3(BJ)": 10.32}, "Hartree–Fock_orbitals_[binding_eV,kinetic_eV,electrons]": [[11.7, 25.4, 4], [11.9, 37.4, 2], [12.1, 44.6, 2, "moved to the ionisation energy"], [12.5, 27.7, 4], [12.5, 36.4, 2], [12.7, 24.0, 2], [13.2, 32.6, 2], [13.8, 24.9, 2], [14.2, 22.7, 2], [15.1, 37.9, 4], [15.4, 31.6, 2], [15.8, 33.8, 2], [16.2, 27.8, 2], [16.7, 35.7, 2], [17.3, 28.5, 2], [17.8, 32.5, 2], [18.7, 33.4, 2], [19.2, 29.9, 2], [20.0, 28.0, 2], [22.6, 39.4, 2], [24.9, 39.4, 2], [27.2, 36.8, 2], [28.2, 39.2, 2], [28.5, 16.1, 2], [29.4, 14.1, 4], [35.1, 51.7, 2], [36.6, 62.5, 2], [307.3, 436.0, 8], [425.7, 602.0, 2], [559.3, 794.5, 2]], "BEB_cross_section_Å²": {"12 eV": 0.252, "15 eV": 2.48, "20 eV": 7.83, "30 eV": 16.1, "50 eV": 23.3, "70 eV": 25.0, "100 eV": 24.5, "200 eV": 19.5, "500 eV": 11.4, "1000 eV": 6.92}, "its_peak": {"eV": 76, "Å²": 25.1}, "BEB_rate_coefficient_for_Maxwellian_electrons_m³_per_s": {"kT = 2 eV": {"value": 3.5e-16, "with_the_methods'_highest_and_lowest_ionisation_energies": [3.4e-16, 4e-16]}, "kT = 3 eV": {"value": 3.5e-15, "with_the_methods'_highest_and_lowest_ionisation_energies": [3.5e-15, 3.8e-15]}, "kT = 5 eV": {"value": 2.7e-14, "with_the_methods'_highest_and_lowest_ionisation_energies": [2.7e-14, 2.8e-14]}, "kT = 10 eV": {"value": 1.6e-13, "with_the_methods'_highest_and_lowest_ionisation_energies": [1.6e-13, 1.6e-13]}}, "on_G₀W₀'s_levels": {"G₀W₀_levels_[binding_eV,kinetic_eV,electrons,make-up]": [[10.6, 46.7, 2, "50% O 2p, 29% Cl 3p"], [10.9, 30.7, 4, "78% Cl 3p"], [10.9, 40.6, 2, "41% Cl 3p, 21% N 2p"], [11.3, 40.2, 2, "41% Cl 3p, 28% O 2p"], [11.6, 25.2, 4, "94% Cl 3p"], [11.8, 23.5, 2, "95% Cl 3p"], [12.1, 29.5, 2, "70% Cl 3p"], [12.9, 24.8, 2, "58% Cl 3p"], [13.3, 22.8, 2, "73% Cl 3p"], [13.9, 35.4, 2, "44% C 2p, 29% H 1s"], [14.0, 40.1, 2, "47% C 2p, 20% H 1s"], [14.4, 31.3, 2, "54% C 2p, 37% H 1s"], [14.7, 36.5, 2, "26% Cl 3p, 25% O 2p"], [15.2, 29.3, 2, "55% C 2p, 32% H 1s"], [15.4, 34.2, 2, "54% C 2p, 24% H 1s"], [16.0, 28.9, 2, "44% C 2p, 24% H 1s"], [16.4, 30.3, 2, "39% C 2p"], [17.2, 33.4, 2, "40% C 2p"], [17.7, 30.4, 2, "52% C 2p, 22% H 1s"], [18.1, 27.7, 2, "35% C 2p, 24% N 2p"], [20.3, 40.6, 2, "29% H 1s, 24% C 2p"], [22.1, 40.2, 2, "32% C 2s, 27% H 1s"], [24.1, 17.9, 2, "78% Cl 3s"], [24.3, 38.3, 4, "42% C 2s, 23% H 1s"], [24.6, 14.9, 2, "86% Cl 3s"], [25.1, 13.6, 2, "80% Cl 3s"], [29.9, 57.4, 2, "29% N 2s, 25% O 2s"], [30.9, 57.1, 2, "37% O 2s, 21% C 2s"], [281.3, 435.5, 8, "99% C 1s", "DFT's"], [394.5, 601.4, 2, "100% N 1s", "DFT's"], [522.9, 793.9, 2, "100% O 1s", "DFT's"]], "BEB_cross_section_Å²": {"12 eV": 0.61, "15 eV": 3.75, "20 eV": 10.2, "30 eV": 19.5, "50 eV": 27.1, "70 eV": 28.6, "100 eV": 27.7, "200 eV": 21.8, "500 eV": 12.6, "1000 eV": 7.63}, "its_peak": {"eV": 72, "Å²": 28.6}, "BEB_rate_coefficient_for_Maxwellian_electrons_m³_per_s": {"kT = 2 eV": 5.3e-16, "kT = 3 eV": 5e-15, "kT = 5 eV": 3.5e-14, "kT = 10 eV": 1.9e-13}, "agreement": "Its first level, at 10.64 eV, is 4% above ωB97M-V's vertical ionisation energy. Its peak is 14% above that on Hartree–Fock's levels, and its rate at kT = 3 eV is 40% above theirs."}, "in_ωB97M-V": {"dipole_moment_D": 7.51, "mean_polarisability_Å³": 20.4}, "atoms_in_ωB97X-D3(BJ)_Å": "Sn 0.000 0.000 0.000; Cl 2.114 0.779 0.538; Cl -1.171 1.562 1.267; Cl 0.026 -2.077 1.031; O 0.402 -0.062 -1.922; C -0.497 -0.680 -2.808; C -1.630 -1.384 -2.059; N -2.085 -0.517 -0.957; C -2.717 0.712 -1.477; C -3.019 -1.217 -0.060; H 0.041 -1.427 -3.416; H -0.907 0.073 -3.506; H -1.263 -2.317 -1.607; H -2.467 -1.629 -2.737; H -3.116 1.294 -0.639; H -1.977 1.328 -2.005; H -3.535 0.452 -2.170; H -3.967 -1.428 -0.585; H -3.219 -0.583 0.814; H -2.571 -2.158 0.278", "run_times": ["ωB97X-D3(BJ) relaxations of a neutral species, with its vibrations, and its single points in four functionals and with spin–orbit coupling, and its ions at that structure, its Hartree–Fock orbitals and its dipole in small fields, in PySCF (20 atoms): 1,154 s on 16 vCPUs (AMD EPYC).", "ωB97X-D3(BJ) single points of a neutral and its cation, with the neutral's Hartree–Fock orbitals and G0W0 levels, in PySCF (20 atoms): 319 s on 16 vCPUs (AMD EPYC)."]}